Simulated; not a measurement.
{"formula": "Ag2MoI4O14", "space_group": "C2/c", "property": "the gap and the moments in a hybrid functional", "method": {"name": "a hybrid functional, starting from the crystal as relaxed in r²SCAN", "program": "dft", "settings": {"hybrid": "B3LYP"}, "run_in": "B3LYP", "as_run": ["The DFT code calculated the crystal as relaxed in r²SCAN, with no atom moved, in B3LYP, which has 20% exact exchange at every range, with parameters fitted to molecules."], "in_general": "Bands and any moments are made self-consistent in the hybrid from the ground state's magnetic order, with atoms held and without spin–orbit coupling. The less a crystal screens, the more exact exchange it needs. In our tests against 125 nonmagnetic solids' measured gaps, HSE06 was mostly nearer where PBE0 gave under 5 eV, which averaged 0.5 too wide. PBE0 was nearer above. Beyond 6.5 eV both fell short. The DFT code gives the levels and the moments, and our own scripts find the band edges among them."}, "notes": ["The DFT code calculated the crystal as relaxed in r²SCAN, with no atom moved, in B3LYP, which has 20% exact exchange at every range, with parameters fitted to molecules."], "values": {"band_gap_by_B3LYP_in_eV": 3.51}, "structure": {"cell": {"a": 12.571, "b": 5.702, "c": 17.516, "beta": 99.07}, "sites": [["Ag", "8f", 0.1747, -0.0014, 0.4615], ["Mo", "4e", 0, 0.9264, 0.25], ["I", "8f", 0.0435, 0.4134, 0.5886], ["I", "8f", 0.2125, 0.5048, 0.8265], ["O", "8f", 0.0128, 0.151, 0.8592], ["O", "8f", 0.0493, 0.3062, 0.9976], ["O", "8f", 0.1093, 0.1107, 0.2552], ["O", "8f", 0.1146, 0.3707, 0.7491], ["O", "8f", 0.1224, 0.3899, 0.3907], ["O", "8f", 0.1619, 0.2553, 0.5681], ["O", "8f", 0.2362, 0.2547, 0.1213]], "relaxed_in": "r²SCAN", "starting_structure": "a measured one from the Crystallography Open Database"}, "notes_on_the_results": {"notes": ["Band gap (B3LYP): 3.51 eV, indirect, from the zone-boundary point k = (1, 0, 0) to a point near k = (0.07, 0.46, −0.01). The least direct gap is 3.65 eV, at a point near k = (0.78, 0.03, −0.05). r²SCAN's own gap is 2.12 eV, and its least direct gap is 2.23 eV. Here k is in the reciprocal axes of the conventional cell."]}, "run_times": {"this_calculation": ["B3LYP single point with band energies (42 atoms, 15 k-points, bands at 8 k-points): 86 s on 32 vCPUs (Intel Xeon)."]}}